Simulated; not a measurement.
{"formula": "YPSe2S2", "space_group": "P-1", "property": "spin–orbit splittings at the band edges", "method": {"name": "r²SCAN with spin–orbit coupling", "program": "dft", "known_error": "In our tests on 11 semiconductors with no atom heavier than tellurium, r²SCAN's split-off energies were typically 5% under the measured ones (in Carrier and Wei, arXiv:cond-mat/0403409), while its gaps are usually too narrow, and its spin splittings have had only one test against measurement (Sakano et al., arXiv:1205.3005)."}, "notes": ["The bands, and so the gap, were made self-consistent with spin–orbit coupling, with no atom moved.", "The crystal has an inversion, which with time reversal keeps every level twofold, so no band's spins are split.", "Coordinates of k are in the reciprocal axes of the conventional cell.", "The remaining notes are on the crystal's structure and ground state.", "The gap in r²SCAN+rVV10 is typically 20 to 30% too narrow, by our tests."], "caution": "The crystal's structure or ground state is in some doubt; see the notes after the results.", "structure": {"cell": {"a": 6.529, "b": 6.708, "c": 7.061, "alpha": 87.33, "beta": 88.65, "gamma": 82.36}, "sites": [["Y", "2i", 0.2104, 0.2001, 0.0619], ["P", "2i", 0.3, 0.7634, 0.7973], ["Se", "2i", 0.1113, 0.5172, 0.7576], ["Se", "2i", 0.4324, 0.26, 0.3892], ["S", "2i", 0.0848, 0.0139, 0.7453], ["S", "2i", 0.3862, 0.7753, 0.0767]], "relaxed_in": "r²SCAN+rVV10", "starting_structure": "a calculated one from the Open Quantum Materials Database"}, "values": {"r²SCAN_gap_without_the_coupling_eV": 1.72, "r²SCAN_gap_with_the_coupling_eV": 1.72, "valence_top_at": "near k = (0.47, 0, −0.23)", "conduction_bottom_at": "near k = (0.1, 0.01, 0.29)", "valence_spin_splitting_meV": 0, "valence_spin_splitting_coefficient_α_eV_Å": 0, "conduction_spin_splitting_meV": 0, "conduction_spin_splitting_coefficient_α_eV_Å": 0}, "ground_state": {"method": "r²SCAN+rVV10", "program": "dft", "energy_above_hull_meV_per_atom": 12, "magnetic_order": "none"}, "notes_on_the_results": {"notes": ["Without the coupling, neither edge is a threefold level that lies clear of the other bands, so no split-off energy is given.", "The remaining notes are on the crystal's structure and ground state.", "Another structure of this formula, one from OQMD in space group P-1 too but with its atoms arranged differently, lies 8 meV per atom below the crystal."]}, "run_times": {"this_property": ["r²SCAN single point (12 atoms, 36 k-points): 7 s on 4 vCPUs (AMD EPYC).", "r²SCAN single point (12 atoms, 144 k-points): 14 s on 16 vCPUs (AMD EPYC).", "r²SCAN single point with band energies, 3 runs (12 atoms, 36 k-points): from 8 s (bands at 45 k-points) to 10 s (bands at 132 k-points) on 16 vCPUs (AMD EPYC), summing to 27 s.", "r²SCAN+SOC single point with band energies (12 atoms, 36 k-points, with a search for the band edges over many further k-points): 25 s on 16 vCPUs (AMD EPYC).", "Together these used 18 vCPU-minutes."]}}